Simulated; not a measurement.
{"formula": "CuSO4·5H2O", "space_group": "P-1", "property": "relaxed structure and ground state", "method": {"name": "LAK", "program": "VASP 6.6.1", "in_general": "The crystal is relaxed with density functional theory in VASP, a plane-wave PAW code, using LAK, a meta-GGA functional, with spin. DFT starts from a learned potential's guess (PET-MAD or PET-OMat) where that lies near the starting structure, and from the starting structure too where the guess goes far. A few collinear magnetic orders are tried wherever a moment survives, and the relaxation keeps the starting symmetry unless such an order lowers it. All this is at 0 K, for perfectly ordered crystals, without zero-point energy, spin–orbit coupling, a Hubbard U or long-range dispersion forces. VASP gives the energies, forces and stresses, and our own optimiser moves the atoms and the cell, with the stress corrected for the finite cutoff."}, "structure": {"cell": {"a": 5.996, "b": 6.069, "c": 10.561, "alpha": 77.25, "beta": 82.44, "gamma": 72.44}, "sites": [["Cu", "1a", 0, 0, 0], ["Cu", "1g", 0, 0.5, 0.5], ["H", "2i", 0.0823, 0.1886, 0.7046], ["H", "2i", 0.1175, 0.3112, 0.0945], ["H", "2i", 0.1608, 0.6345, 0.8865], ["H", "2i", 0.2199, 0.7893, 0.5162], ["H", "2i", 0.2396, 0.606, 0.6486], ["H", "2i", 0.2957, 0.9084, 0.3073], ["H", "2i", 0.3281, 0.168, 0.6245], ["H", "2i", 0.3293, 0.1, 0.3735], ["H", "2i", 0.3408, 0.1786, 0.8737], ["H", "2i", 0.4268, 0.8958, 0.888], ["S", "2i", 0.3794, 0.5138, 0.2164], ["O", "2i", 0.0181, 0.7289, 0.9273], ["O", "2i", 0.1343, 0.6936, 0.58], ["O", "2i", 0.158, 0.2034, 0.617], ["O", "2i", 0.2101, 0.7506, 0.1875], ["O", "2i", 0.2913, 0.0339, 0.8942], ["O", "2i", 0.3365, 0.4011, 0.3527], ["O", "2i", 0.3628, 0.3651, 0.1261], ["O", "2i", 0.3662, 0.9296, 0.38], ["O", "2i", 0.3781, 0.458, 0.8005]], "relaxed_in": "LAK", "starting_structure": "a calculated one from the Materials Project", "before_relaxation": {"space_group": "P-1", "cell": {"a": 5.971, "b": 6.057, "c": 10.837, "alpha": 77.61, "beta": 82.36, "gamma": 72.98}, "sites": [["Cu", "1a", 0, 0, 0], ["Cu", "1g", 0, 0.5, 0.5], ["H", "2i", 0.0646, 0.2029, 0.7028], ["H", "2i", 0.1204, 0.3038, 0.0991], ["H", "2i", 0.1644, 0.6391, 0.8808], ["H", "2i", 0.2358, 0.7827, 0.5094], ["H", "2i", 0.2543, 0.6005, 0.6419], ["H", "2i", 0.3062, 0.9056, 0.3048], ["H", "2i", 0.3226, 0.1673, 0.6273], ["H", "2i", 0.3368, 0.1042, 0.3695], ["H", "2i", 0.3431, 0.1832, 0.8766], ["H", "2i", 0.4307, 0.8949, 0.8927], ["S", "2i", 0.3771, 0.5081, 0.215], ["O", "2i", 0.0192, 0.7419, 0.9169], ["O", "2i", 0.1484, 0.6884, 0.5745], ["O", "2i", 0.1497, 0.2063, 0.6179], ["O", "2i", 0.2046, 0.7436, 0.1898], ["O", "2i", 0.2965, 0.0344, 0.9039], ["O", "2i", 0.3361, 0.3913, 0.3482], ["O", "2i", 0.3619, 0.3593, 0.1246], ["O", "2i", 0.3739, 0.93, 0.3772], ["O", "2i", 0.3785, 0.4588, 0.8023]]}}, "values": {"volume_Å3_per_atom": 8.49, "density_g_per_cm3": 2.33, "formation_energy_eV_per_atom": -1.156, "band_gap_eV": 1.7, "least_direct_gap_eV": 1.72, "magnetic_order": "ferromagnetic", "net_spin_moment_μB_per_formula_unit": 1.0, "largest_atomic_spin_moment_μB": 0.8}, "measured": ["Measured at an unlisted temperature: a = 5.986 Å, b = 6.141 Å, c = 10.736 Å, α = 77.33°, β = 82.27° and γ = 72.57° (Bacon and Titterton, Zeitschrift für Kristallographie, 1975; COD 9008253). The relaxed volume is 2.7% smaller. In the measured cell, the relaxed fractional coordinates put every atom within 0.15 Å of its measured place."], "notes_on_the_results": {"notes": ["Relaxed CuSO₄·5H₂O: space group P-1, 42 atoms in the primitive cell, 8.49 Å³ per atom, 2.33 g/cm³", "Neighbours: Cu1 and Cu2 have 6 O (4 at 1.93 to 1.99 and 2 at 2.39 to 2.45 Å) [CuO₆ octahedron, uneven bonds, angles 85 to 95°]. H1, H4, H5, H6, H8 and H9 have 1 O at 0.97 to 0.99 Å, and face 1 O at 1.77 to 1.95 Å (O–H···O 147 to 169°). H2, H3, H7 and H10 have 1 O at 0.98 to 0.99 Å, and face 1 O at 1.69 to 1.75 Å (O–H···O 170 to 176°). S has 4 O (3 at 1.48 and 1 at 1.50 Å). O1, O2, O3 and O5 have 2 H at 0.97 to 0.99 Å (107 to 111° apart) and 1 Cu at 1.93 to 1.99 Å. O4 and O6 have 1 S at 1.48 Å and 1 Cu at 2.39 to 2.45 Å (S–O–Cu 129 to 137°). O7 and O9 have 1 S at 1.48 to 1.50 Å. O8 has 2 H at 0.97 and 0.98 Å (106° apart).", "The strongest bonds, judged by their lengths, form chains and separate H₂O groups, and the shortest contact between those is H–O at 1.69 Å. That joins two of one kind of part, and not parts of different kinds. Between atoms other than H it is O–O at 2.67 Å.", "DFT ends in this structure both from the starting structure and from a learned potential's guess.", "Formation energy: −1.156 eV per atom, from fcc Cu (space group Fm-3m), H₂ molecules, orthorhombic S₈ (space group Fddd) and O₂ molecules.", "Magnetism: undecided, since a doubled cell would be over our limit of 80 atoms, and so spins that are one cell apart couldn't be opposed, as in Cu–Cu pairs at 6.00 Å. The results here are for the lowest order that was found without doubling the cell, which is ferromagnetic, with a net moment of 1.00 μB per formula unit (μ₀M = 0.065 T). There too, the lowest states are too close to rank with confidence. The moments within atomic spheres, whose radii are about 0.4 of each atom's shortest bond and so grow with it, are Cu1 0.80, Cu2 0.78 μB.", "This is the lowest state found from three collinear starts. On the structure relaxed from parallel spins, rougher runs with fewer k-points give the states these energies in meV per Cu, by the share of Cu1–Cu2 pairs that are opposed: parallel, 0; all at 5.48 Å, +0.1; no moments, +757. With each relaxed and with the full k-points, the best other state lies 0.1 meV per Cu higher. In the list, the state at +757 is a metal.", "Band gap (LAK): 1.70 eV, indirect, from the zone-boundary point k = (0, 0.5, 0.5) to the zone-boundary point k = (0.5, 0, 0). Both edges belong to the minority spin. The least direct gap within one spin is 1.72 eV, at the zone-boundary point k = (0, 0.5, 0.5). Here k is in the reciprocal axes of the conventional cell."]}, "run_times": {"this_calculation": ["The learned potential PET-MAD, first guess at the structure, which DFT may not use (42 atoms): 33 s on 4 vCPUs (AMD EPYC).", "VASP, LAK single point, 4 runs (42 atoms, 18 k-points, spin-polarised, light settings): 3.9 to 9.4 min each on 16 vCPUs, summing to 24 min.", "VASP, LAK single point (42 atoms, 18 k-points, light settings): 38 min on 4 vCPUs (AMD EPYC).", "The learned potential PET-OMat, finite-difference Hessian to precondition DFT's relaxation, 4 runs (42 atoms): 18 to 35 s each on 4 vCPUs, summing to 1.8 min.", "VASP, LAK relaxation, 2 runs (42 atoms, spin-polarised): 26 min (12 k-points, 13 steps) and 43 min (18 k-points, 10 steps) on 16 vCPUs.", "VASP, LAK relaxation, 2 runs (42 atoms, 60 k-points, spin-polarised, 3 steps): 20 to 23 min each on 32 vCPUs (AMD EPYC).", "VASP, LAK single point with band energies (42 atoms, 60 k-points, bands at 174 k-points, spin-polarised): 30 min on 32 vCPUs (Intel Xeon).", "Together these used 66 vCPU-hours."]}}